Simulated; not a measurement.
{"formula": "Ag2FeGeS4", "space_group": "I-4", "property": "phonon spectrum", "method": {"name": "harmonic phonons by finite displacements in r²SCAN", "program": "The DFT code for the forces and phonopy 4.13 for the dynamical matrices, with our own scripts for the force constants, their interpolation and the sums", "known_error": "In our tests of r²SCAN on magnetic insulators, mostly with a U, the highest optical frequency at Γ, without any longitudinal shift, was typically 1% from the measured one and at worst 35% (17 crystals), and the entropy, which lacks the spins' part, up to 22% too low (4). Those tests had phonopy's usual interpolation, and not this one, which hasn't been tested against measurement. It's least sure for the softest sound waves, which it can make too stiff or too soft, and so for the displacements, above all in layers, chains or molecules."}, "notes": ["The force constants are from frozen waves at 8 distinct wavevectors, on a superlattice that is at least 11 Å across.", "Its magnetic state has less symmetry than its space group, as has any distortion that comes with it, which can split modes, and where it makes two kinds of one named point, the softer is listed.", "The LO–TO splitting is from Born charges and ε∞ found by perturbation theory with PBEsol+U, on the crystal as relaxed in PBEsol+U, with a U of 3.5 eV on Fe, so the longitudinal modes and the highest frequency are less sure than the rest.", "The optical frequencies at Γ are without the shift of the longitudinal modes.", "The sums over the modes are given whether or not the crystal survives to each temperature, and leave out anharmonicity, thermal expansion and the spins' part.", "An instability between the calculated wavevectors could be missed, as could a weak one to a uniform strain.", "The Debye temperature is that of a Debye spectrum with the same mean frequency, and can lie far from the usual one, which rests on the sound waves.", "Wavevectors q are in the reciprocal axes of the conventional cell.", "The remaining notes are on the crystal's structure and ground state.", "r²SCAN can choose the wrong magnetic order, or give one to a crystal that really has none."], "caution": "The crystal's structure or ground state is in some doubt; see the notes after the results.", "structure": {"cell": {"a": 5.688, "c": 10.59}, "sites": [["Ag", "2a", 0, 0, 0], ["Ag", "2c", 0, 0.5, 0.25], ["Fe", "2b", 0, 0, 0.5], ["Ge", "2d", 0, 0.5, 0.75], ["S", "8g", 0.2086, 0.2564, 0.6264]], "relaxed_in": "r²SCAN", "starting_structure": "a calculated one from the Open Quantum Materials Database"}, "values": {"has_imaginary_modes": false, "highest_frequency_cm-1": 387, "optical_frequencies_at_gamma_cm-1": [37, 37, 57, 69, 95, 95, 158, 158, 190, 216, 219, 219, 242, 271, 301, 301, 307, 329, 361, 361, 367], "highest_longitudinal_frequency_at_gamma_cm-1": 387, "frequencies_at_zone_boundary_cm-1": {"q = (1/2, 0, 1/2)": [33, 38, 48, 55, 63, 69, 87, 99, 120, 145, 151, 172, 201, 219, 233, 238, 270, 295, 310, 316, 333, 364, 368, 375], "q = (0, 0, 1)": [36, 36, 50, 52, 53, 54, 95, 95, 135, 139, 161, 161, 215, 215, 222, 230, 290, 294, 308, 308, 337, 361, 362, 384], "q = (1/2, 1/2, 0)": [38, 39, 46, 48, 50, 51, 85, 96, 132, 135, 167, 175, 211, 215, 220, 238, 286, 287, 307, 311, 339, 362, 366, 369]}, "dispersion_cm-1": {"(ζ, 0, 0)": {"ζ = 0": [0, 0, 0, 37, 37, 57, 69, 95, 96, 159, 159, 190, 216, 219, 221, 242, 271, 301, 307, 311, 329, 361, 367, 378], "ζ = 1/4*": [28, 32, 37, 46, 54, 63, 76, 94, 97, 151, 159, 183, 205, 221, 233, 239, 269, 297, 310, 313, 331, 363, 366, 377], "ζ = 1/2*": [37, 41, 45, 55, 63, 69, 87, 100, 114, 142, 155, 173, 200, 221, 232, 238, 271, 294, 310, 316, 333, 364, 368, 375], "ζ = 3/4*": [36, 43, 50, 53, 57, 59, 91, 98, 134, 141, 156, 164, 205, 217, 229, 234, 281, 293, 309, 313, 335, 363, 366, 378], "ζ = 1": [36, 36, 50, 52, 53, 54, 95, 95, 135, 139, 161, 161, 215, 215, 222, 230, 290, 294, 308, 308, 337, 361, 362, 384]}, "(ζ, ζ, 0)": {"ζ = 0": [0, 0, 0, 37, 37, 57, 69, 95, 96, 159, 159, 190, 216, 219, 221, 242, 271, 301, 307, 311, 329, 361, 367, 378], "ζ = 1/8*": [19, 24, 37, 40, 45, 59, 73, 94, 96, 155, 159, 186, 208, 220, 230, 241, 270, 301, 306, 313, 330, 361, 366, 378], "ζ = 1/4*": [32, 36, 41, 42, 63, 67, 84, 95, 100, 146, 160, 179, 202, 220, 235, 237, 270, 299, 306, 314, 333, 363, 365, 376], "ζ = 3/8*": [38, 41, 42, 44, 56, 60, 86, 96, 119, 140, 165, 175, 204, 219, 226, 238, 276, 295, 307, 312, 337, 363, 365, 372], "ζ = 1/2": [38, 39, 46, 48, 50, 51, 85, 96, 132, 135, 167, 175, 211, 215, 220, 238, 286, 287, 307, 311, 339, 362, 366, 369]}, "(0, 0, ζ)": {"ζ = 0": [0, 0, 0, 37, 37, 57, 70, 95, 95, 158, 159, 190, 219, 219, 226, 242, 271, 301, 301, 308, 329, 361, 361, 387], "ζ = 1/4*": [16, 16, 31, 39, 39, 57, 72, 95, 95, 159, 159, 186, 218, 218, 225, 241, 273, 302, 302, 307, 331, 361, 361, 387], "ζ = 1/2*": [28, 28, 44, 44, 48, 56, 85, 95, 95, 160, 160, 175, 217, 217, 223, 237, 278, 303, 305, 305, 334, 361, 361, 385], "ζ = 3/4*": [34, 34, 50, 50, 50, 55, 95, 95, 111, 158, 160, 161, 215, 215, 221, 233, 285, 298, 307, 307, 336, 361, 362, 384], "ζ = 1": [36, 36, 50, 52, 53, 54, 95, 95, 135, 139, 161, 161, 215, 215, 222, 230, 290, 294, 308, 308, 337, 361, 362, 384]}}, "density_of_states": {"bin_width_cm-1": 20, "percent_of_modes": [0, 8, 13, 4, 9, 2, 3, 6, 5, 1, 8, 9, 0, 4, 5, 9, 4, 0, 12, 0]}, "mean_frequency_cm-1": 191, "mean_frequency_by_element_cm-1": {"Ag": 68, "Fe": 177, "Ge": 201, "S": 253}, "debye_temperature_of_the_mean_frequency_K": 366, "widest_gap_cm-1": 26, "branch_groups": [{"branches": 12, "range_cm-1": [0, 190], "kinetic_energy_percent": {"Ag": 47, "S": 20, "Fe": 17, "Ge": 16}}, {"branches": 4, "range_cm-1": [199, 242], "kinetic_energy_percent": {"S": 86}}, {"branches": 4, "range_cm-1": [268, 317], "kinetic_energy_percent": {"S": 77, "Fe": 19}}, {"branches": 1, "range_cm-1": [329, 339], "kinetic_energy_percent": {"S": 93}}, {"branches": 3, "range_cm-1": [361, 387], "kinetic_energy_percent": {"S": 71, "Ge": 28}}], "zero_point_energy_meV_per_atom": 35.5, "vibrational_free_energy_meV_per_atom": {"50 K": 34, "100 K": 29, "200 K": 8, "298 K": -22, "600 K": -159, "1000 K": -399}, "vibrational_entropy_J_per_K_mol_atoms": {"50 K": 6.0, "100 K": 13.6, "200 K": 25.8, "298 K": 34.5, "600 K": 51.1, "1000 K": 63.7}, "isochoric_heat_capacity_J_per_K_mol_atoms": {"50 K": 8.0, "100 K": 14.3, "200 K": 20.6, "298 K": 22.8, "600 K": 24.4, "1000 K": 24.7}, "isochoric_specific_heat_at_298_K_J_per_g_K": 0.386, "mean_on_site_force_constant_N_per_m": {"Ag": 45, "Fe": 131, "Ge": 231, "S": 137}, "rms_displacement_along_one_axis_at_298_K_Å": {"Ag": 0.168, "Fe": 0.112, "Ge": 0.1, "S": 0.116}, "rms_displacement_along_one_axis_at_0_K_Å": {"Ag": 0.055, "Fe": 0.049, "Ge": 0.042, "S": 0.053}, "rms_displacement_by_axis_at_298_K_Å": {"Ag": {"c": 0.177, "perpendicular to c": 0.163}, "Fe": {"c": 0.108, "perpendicular to c": 0.114}, "Ge": {"c": 0.1, "perpendicular to c": 0.1}, "S": {"c": 0.121, "perpendicular to c": 0.113}}}, "ground_state": {"method": "r²SCAN", "program": "dft", "energy_above_hull_meV_per_atom": 0, "magnetic_order": "antiferromagnetic"}, "notes_on_the_results": {"notes": ["For the interpolation, each force constant, apart from the dipoles' part, which is summed by Ewald's method, is shared among its pair's periodic images, with weights that fall as the seventh power of their distance, and the shares are then adjusted to meet Born and Huang's conditions of rotational invariance and zero stress. That leaves the modes at the superlattice's own wavevectors as they were calculated.", "The zone's boundary is listed only where a wave doubles the cell. The softest mode there has 69% of its kinetic energy on Ag and 17% on S. Ag moves furthest.", "The forces are those of its calculated antiferromagnetic order at 0 K.", "The dispersion's lines are in the reciprocal axes of the conventional cell, and run from Γ up to the wave that doubles the primitive cell. A point with * is interpolated, which is least sure for the lowest branches, and can make a real mode imaginary, or an imaginary one real. At ζ = 0 the longitudinal modes have their shift for that direction. The moments make some equivalent directions unlike. Each line is only one of those, and its indices don't say which.", "The remaining notes are on the crystal's structure and ground state.", "Without a U, the gap in r²SCAN of a compound with moments on an open d shell can be several times too narrow."]}, "run_times": {"this_property": ["r²SCAN single point, 226 runs (spin-polarised): from 25 s (16 atoms, 192 k-points) to 2.5 min (32 atoms, 96 k-points) on 16 vCPUs (AMD EPYC), summing to 4.5 h.", "PBEsol+U single point, 4 runs (16 atoms, spin-polarised): from 11 s (18 k-points, light settings) to 22 s (32 k-points) on 4 vCPUs (AMD EPYC), summing to 59 s.", "PBEsol+U single point (16 atoms, 126 k-points, spin-polarised): 26 s on 16 vCPUs (AMD EPYC).", "PBEsol+U search for the lowest filling of the orbitals, 2 runs (16 atoms, 12 k-points, spin-polarised, light settings): 21 to 26 s each on 4 vCPUs (AMD EPYC).", "PBEsol+U relaxation (16 atoms, 32 k-points, spin-polarised, 5 steps): 14 s on 16 vCPUs (AMD EPYC).", "PBEsol+U single point with band energies, 2 runs (16 atoms, 126 k-points, spin-polarised): 21 s (bands at 14 k-points) and 46 s (bands at 115 k-points) on 16 vCPUs (AMD EPYC).", "PBEsol+U DFPT permittivity and Born charges with their ground state (16 atoms, 80 k-points, 168-point k-mesh for the density and further k-points of its own for the field's response, spin-polarised): 7.7 min on 16 vCPUs (AMD EPYC).", "phonopy, phonon spectrum and thermal properties from given force constants (8 atoms): 3 s on 4 vCPUs (AMD EPYC).", "phonopy, phonon spectrum and thermal properties from given force constants (8 atoms): 18 s on 1 vCPU (Intel Xeon).", "phonopy, phonon density of states from given force constants (8 atoms): 7 s on 1 vCPU (Intel Xeon).", "phonopy, phonon dispersion from given force constants (8 atoms): 1 s on 1 vCPU (Intel Xeon).", "Together these used 75 vCPU-hours."]}}